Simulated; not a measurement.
{"formula": "SrSn4Te6", "space_group": "P1", "property": "relaxed structure and formation energy", "method": {"name": "r²SCAN+rVV10", "program": "dft"}, "notes": ["The values with spin–orbit coupling rest on a further run, with no atom moved. All the others leave it out.", "The hull is built from a list of measured and predicted phases of these elements, in the same method. Most of those were relaxed by a learned potential and then loosely by DFT, which in a few left the potential's cell as it was.", "A label such as Sn1 counts that element's sites, in the structure's order.", "The formation energy is relative to fcc Sr (ferromagnetic in r²SCAN+rVV10, unlike the real metal; the moments lower that metal by about 8 meV per Sr atom), grey Sn and trigonal Te.", "Our list of phases has no other structure of this formula, so none was compared."], "caution": "Some of these results are doubtful; see the notes after them.", "values": {"formation_energy_eV_per_atom": -0.483, "energy_above_hull_meV_per_atom": 101, "cohesive_energy_eV_per_atom": 3.29, "band_gap_eV": 0.25, "gap_is_direct": false, "least_direct_gap_eV": 0.6, "density_g_per_cm3": 5.76, "volume_Å3_per_atom": 34.83, "magnetic_order": "none", "formation_energy_with_spin_orbit_eV_per_atom": -0.475, "band_gap_with_spin_orbit_eV": 0.16, "least_direct_gap_with_spin_orbit_eV": 0.52, "dimensions_of_bonding": 3, "is_polar": true, "nearest_neighbours_Å": {"Sn–Te": 2.76, "Sr–Te": 3.31}, "neighbours": {"Sr": "7 Te (6 at 3.31 to 3.42 and 1 at 4.04 Å) and 2 Sn at 3.63 and 3.94 Å", "Sn1": "4 Te at 2.76 to 2.94 Å [SnTe₄, with angles of 98 to 147°]", "Sn2": "7 Te (3 at 2.97 to 3.06 and 4 at 3.60 to 3.78 Å)", "Sn3": "6 Te at 2.98 to 3.64 Å", "Sn4": "4 Te (1 at 2.93, 2 at 2.96 and 1 at 3.55 Å) and 1 Sr at 3.63 Å [SnTe₄, with angles of 84 to 175°; 2 more Te at 3.67 to 3.77 Å]", "Te1": "2 Sn at 2.76 and 3.64 Å and 2 Sr at 3.31 and 3.32 Å", "Te2": "5 Sn (2 at 2.84 to 2.98 and 3 at 3.60 to 3.72 Å, the nearest two 96° apart) and 1 Sr at 3.36 Å", "Te3": "3 Sn (1 at 2.93, 1 at 2.94 and 1 at 3.06 Å), 1 Te at 3.27 Å and 1 Sr at 4.04 Å", "Te4": "2 Sn at 2.98 and 3.14 Å, 1 Te at 3.27 Å and 2 Sr at 3.31 and 3.33 Å", "Te5": "4 Sn (3 at 2.88 to 3.05 and 1 at 3.49 Å)", "Te6": "4 Sn (3 at 2.96 to 3.08 and 1 at 3.55 Å) and 1 Sr at 3.42 Å"}, "lowest_mixture_of_other_formulas": [{"formula": "Sn4Te5", "space_group": "P-3m1", "share_of_atoms": 0.818, "formation_energy_eV_per_atom": -0.26, "structure_is_by_analogy": true}, {"formula": "SrTe", "space_group": "Fm-3m", "share_of_atoms": 0.182, "formation_energy_eV_per_atom": -2.04, "structure_is_from": "the Materials Project"}], "energy_above_that_mixture_meV_per_atom": 101}, "structure": {"cell": {"a": 6.584, "b": 6.506, "c": 9.455, "alpha": 77.3, "beta": 76.31, "gamma": 83.43}, "sites": [["Sr", "1a", 0, 0, 0], ["Sn", "1a", 0.0875, 0.5368, 0.6503], ["Sn", "1a", 0.3386, 0.1929, 0.2315], ["Sn", "1a", 0.5983, 0.0577, 0.6539], ["Sn", "1a", 0.7262, 0.6356, 0.3169], ["Te", "1a", 0.0817, 0.5087, 0.947], ["Te", "1a", 0.1524, 0.1049, 0.6283], ["Te", "1a", 0.2738, 0.721, 0.3397], ["Te", "1a", 0.5085, 0.9309, 0.0021], ["Te", "1a", 0.6497, 0.5893, 0.6433], ["Te", "1a", 0.7489, 0.1799, 0.314]], "relaxed_in": "r²SCAN+rVV10", "before_relaxation": {"source": "a calculated one from the Alexandria database", "space_group": "P1", "cell": {"a": 6.53, "b": 6.563, "c": 9.875, "alpha": 80.45, "beta": 72.1, "gamma": 86.88}, "sites": [["Sr", "1a", 0, 0, 0], ["Sn", "1a", 0.1519, 0.5329, 0.66], ["Sn", "1a", 0.336, 0.1537, 0.2923], ["Sn", "1a", 0.6531, 0.0338, 0.6622], ["Sn", "1a", 0.8159, 0.6194, 0.3239], ["Te", "1a", 0.0469, 0.502, 0.9615], ["Te", "1a", 0.194, 0.0817, 0.6432], ["Te", "1a", 0.3444, 0.6873, 0.3282], ["Te", "1a", 0.4912, 0.926, 0.0261], ["Te", "1a", 0.6924, 0.5784, 0.6383], ["Te", "1a", 0.8313, 0.16, 0.3341]]}}, "notes_on_the_results": {"notes": ["DFT reaches this structure both by itself and after a learned potential has taken the relaxation's first steps. No distortion of lower symmetry was looked for, except any that an order of spins or orbitals brings, so the crystal may be unstable against one.", "With a gap as narrow as this crystal's, r²SCAN+rVV10 can put the wrong valley lowest, as it does in Ge.", "The crystal's relaxation moved far from the starting structure.", "Through its 7 Te, Sr shares a face with 1 Sn, edges with 5 Sn, and corners with 4 Sr and 7 Sn. Through its 4 to 7 Te, each Sn shares a face with 0 to 1 Sr, edges with 0 to 2 Sr and 2 to 5 Sn, and corners with 1 to 3 Sr and 6 to 9 Sn.", "No moments survive from a start with parallel spins.", "The band gap is indirect, from a point near k = (0.51, 0.44, 0.49) to a point near k = (0.21, 0.27, −0.04). The least direct gap lies at a point near k = (0.37, 0.41, 0.16). Here k is in the reciprocal axes of the conventional cell.", "In r²SCAN+rVV10, a gap as narrow as this crystal's is often half the real one, or less."], "on_the_method": {"known_error": "On compounds with a large volume per atom in our tests, it missed measured formation enthalpies by 0.06 eV per atom and volumes by 1.7% on average. Its competing phases and elements may have used any of our builds. Put on one zero, their energies agreed within 0.13 meV per atom in nine of ten, but about one magnetic run in fifty ended in another state."}}, "run_times": {"relaxation_and_ground_state": ["The learned potential PET-MAD, first guess at the structure, which DFT may not use (11 atoms): 12 s on 4 vCPUs (AMD EPYC).", "r²SCAN+rVV10 single point, 4 runs (11 atoms): from 11 s (36 k-points, spin-polarised, light settings) to 19 s (120 k-points) on 16 vCPUs (AMD EPYC), summing to 55 s.", "r²SCAN+rVV10 single point, 2 runs (11 atoms, 36 k-points): 17 s (light settings) and 22 s on 4 vCPUs (AMD EPYC).", "r²SCAN+rVV10 relaxation, 4 runs (11 atoms): from 10 s (32 k-points, 2 steps) to 92 s (72 k-points, 16 steps) on 16 vCPUs (AMD EPYC), summing to 2.6 min.", "r²SCAN+rVV10 single point with band energies, 4 runs (11 atoms, 72 k-points): from 20 s (bands at 30 k-points) to 32 s (bands at 196 k-points) on 16 vCPUs (AMD EPYC), summing to 1.8 min.", "r²SCAN+rVV10+SOC single point with band energies (11 atoms, 36 k-points, bands at 16 k-points): 35 s on 16 vCPUs (AMD EPYC).", "Together these used 98 vCPU-minutes."]}}